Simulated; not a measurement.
{"formula": "ZnIn2Te3Se", "space_group": "P1", "property": "point defect", "of": {"defect": "Fe on Zn's site"}, "method": {"name": "HSE06 supercell at one k-point, with the atoms held where r²SCAN+rVV10 left them after a search in PBEsol, and corrected for its size", "program": "VASP 6.6.1, with our DFT code for the band gap and the permittivities, and pydefect 0.10.1 for the correction", "known_error": "Twelve levels of V to Ni in five semiconductors, none an oxide or halide, lay 0.2 eV too near the valence band on average and up to 0.75."}, "notes": ["Charges from +2 to −2 were calculated, in a supercell of 49 atoms whose images lie 11.3 Å apart. There, at one mean-value k-point, away from Γ, VASP relaxed 28 defect structures with PBEsol, and then, with r²SCAN+rVV10, the best at each charge that the defect held. A relaxation stops, often at its first step in the second functional, once it is predicted to gain under 4 meV more in the first or 8 meV in the second, and that gain is counted. One that runs out of steps may have up to 50 meV left. The size correction (after Kumagai and Oba) uses a static permittivity of 11.1 to 11.8 by axis.", "Where Fe has a partly filled d or f shell, its levels are less sure, since its structures and spins come from semilocal functionals, and a hybrid too can misplace such a shell.", "An electron that might trap itself beside it wasn't sought. Only the nearest neighbours are listed, so longer bonds may be left out.", "The remaining notes are on the crystal's structure and ground state.", "The gap in r²SCAN+rVV10 is typically 20 to 30% too narrow, by our tests.", "With spin–orbit coupling a gap in r²SCAN+rVV10 is usually too narrow, so it needn't be nearer the real one than the gap without."], "structure": {"cell": {"a": 6.047, "b": 6.06, "c": 7.409, "alpha": 65.96, "beta": 65.98, "gamma": 89.43}, "sites": [["Zn", "1a", 0, 0, 0], ["In", "1a", 0.2355, 0.7572, 0.4841], ["In", "1a", 0.4818, 0.5195, 0.9975], ["Te", "1a", 0.393, 0.3567, 0.7263], ["Te", "1a", 0.6425, 0.1416, 0.2621], ["Te", "1a", 0.8585, 0.9348, 0.7283], ["Se", "1a", 0.0877, 0.6283, 0.247]], "relaxed_in": "r²SCAN+rVV10", "starting_structure": "a calculated one from the Open Quantum Materials Database"}, "values": {"host_band_gap_eV": 1.64, "stable_charges": [0], "transition_levels": []}, "ground_state": {"method": "r²SCAN+rVV10", "program": "our DFT code", "energy_above_hull_meV_per_atom": 9, "magnetic_order": "none"}, "notes_on_the_results": {"notes": ["VASP then ran HSE06 on four of the defect's structures and on the perfect cell, with the atoms held. Those are the states that were stable in r²SCAN or might become so, with any other spin that lay lowest in PBEsol but that neither of the two could hold, and the hybrid hasn't tested any other charge. The valence-band top is the perfect cell's highest level, moved by r²SCAN's step from its k-point to the true top, and the gap of 1.6 eV is HSE06's by our DFT code. These values leave out spin–orbit coupling, which narrows the ground state's gap by 0.21 eV.", "The defect is neutral at every Fermi level, with no level found in the gap. No positive state was found to be stable in the gap (though the crossing (+1/0) lies only 0.10 eV inside the valence band). No negative state was found to be stable in the gap (though the crossing (0/−1) lies only 0.13 eV inside the conduction band).", "Counting from the valence-band top, the study from r²SCAN+rVV10's energies, in the same gap, has (+1/0) at 0.30 eV; (0/−1) at 1.38 eV.", "At a charge of 0, with four unpaired electrons and 96% of the atoms' spin on one Fe, it has 1 Se at 2.43 Å and 3 Te at 2.63 Å, where Zn had 1 Se at 2.47 Å and 3 Te at 2.65 Å.", "In HSE06 some of the charge is in a band at a charge of +2, so that state is left out."]}, "run_times": {"this_property": ["Our DFT code, r²SCAN single point, 2 runs (7 atoms): 15 s (48 k-points) and 35 s (180 k-points) on 4 vCPUs (AMD EPYC).", "Our DFT code, r²SCAN single point with band energies (7 atoms, 48 k-points, bands at 196 k-points): 14 s on 16 vCPUs (AMD EPYC).", "Our DFT code, r²SCAN single point with band energies (7 atoms, 48 k-points, bands at 22 k-points): 16 s on 4 vCPUs (AMD EPYC).", "Our DFT code, HSE06 single point with band energies (7 atoms, 100 k-points, bands at 3 k-points): 2.4 min on 32 vCPUs (Intel Xeon).", "Our DFT code, r²SCAN single point with band energies (7 atoms, 100 k-points, bands at 4 k-points): 20 s on 4 vCPUs (Intel Xeon).", "Our DFT code, r²SCAN DFPT Γ-point phonons, permittivity and Born charges with their ground state (7 atoms, 120 k-points, 448-point k-mesh for the density and further k-points of its own for the field's response): 4.7 min on 16 vCPUs (Intel Xeon).", "pydefect, finite-size charge corrections, 31 runs: 2 s each on 4 vCPUs (Intel Xeon), summing to 62 s.", "Its runs, timed or not, include those on the perfect crystal, and the semilocal search for the defect's structures."]}}